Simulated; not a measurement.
{"formula": "Y5SnBi4", "space_group": "I4/m", "property": "relaxed structure and formation energy", "method": {"name": "r²SCAN+rVV10", "program": "dft"}, "notes": ["A learned potential took the relaxation's first steps, and DFT finished it. No distortion of lower symmetry was looked for, except any that an order of spins or orbitals brings, so the crystal may be unstable against one.", "The hull is built from a list of measured and predicted phases of these elements, in the same method. Most of those were relaxed by a learned potential and then loosely by DFT, which in a few left the potential's cell as it was.", "In our tests the cohesive energies of 22 transition metals missed by 0.4 eV per atom on average, and a compound carries its elements' errors in proportion.", "Without spin–orbit coupling, which lowers free atoms of Tl, Pb, Bi and Po, the cohesive energy is too high.", "The states at the Fermi level are averaged over about 0.1 eV.", "A label such as Y1 counts that element's sites, in the structure's order.", "The formation energy is relative to hcp Y (ferromagnetic in r²SCAN+rVV10, unlike the real metal; the moments lower that metal by about 40 meV per Y atom), grey Sn and rhombohedral Bi.", "Our list of phases has no other structure of this formula, so none was compared."], "structure": {"cell": {"a": 9.922, "c": 6.272}, "sites": [["Y", "2a", 0, 0, 0], ["Y", "8h", 0.2038, 0.4005, 0], ["Sn", "2b", 0, 0, 0.5], ["Bi", "8h", 0.0982, 0.6993, 0]], "relaxed_in": "r²SCAN+rVV10", "before_relaxation": {"source": "a calculated one from the Alexandria database", "space_group": "I4/m", "cell": {"a": 9.99, "c": 6.317}, "sites": [["Y", "2a", 0, 0, 0], ["Y", "8h", 0.2044, 0.4004, 0], ["Sn", "2b", 0, 0, 0.5], ["Bi", "8h", 0.0979, 0.6989, 0]]}}, "values": {"formation_energy_eV_per_atom": -1.044, "energy_above_hull_meV_per_atom": 47, "cohesive_energy_eV_per_atom": 4.58, "band_gap_eV": 0.0, "states_at_fermi_level_per_eV_per_atom": 0.3, "unenhanced_sommerfeld_coefficient_mJ_per_K2_per_mol_of_atoms": 0.71, "density_g_per_cm3": 7.53, "volume_Å3_per_atom": 30.87, "magnetic_order": "none", "formation_energy_with_spin_orbit_eV_per_atom": -1.041, "band_gap_with_spin_orbit_eV": 0.0, "states_at_fermi_level_with_spin_orbit_per_eV_per_atom": 0.25, "dimensions_of_bonding": 3, "is_polar": false, "nearest_neighbours_Å": {"Y–Sn": 3.1, "Y–Bi": 3.14}, "neighbours": {"Y1": "2 Sn at 3.14 Å and 4 Bi at 3.14 Å", "Y2": "1 Sn at 3.10 Å and 5 Bi (3 at 3.14, 1 at 3.15 and 1 at 3.16 Å)", "Sn": "6 Y (4 at 3.10 and 2 at 3.14 Å) [octahedron]", "Bi": "6 Y (4 at 3.14, 1 at 3.15 and 1 at 3.16 Å) [octahedron]"}, "lowest_mixture_of_other_formulas": [{"formula": "YBi", "space_group": "Fm-3m", "share_of_atoms": 0.8, "formation_energy_eV_per_atom": -1.141, "structure_is_from": "the Materials Project"}, {"formula": "YSn", "space_group": "Cmcm", "share_of_atoms": 0.2, "formation_energy_eV_per_atom": -0.891, "structure_is_by_analogy": true}], "energy_above_that_mixture_meV_per_atom": 47}, "notes_on_the_results": {"notes": ["The values with spin–orbit coupling rest on a further run, with no atom moved. All the others leave it out. The coupling's change in the states at the Fermi level is only rough, above all near a band's edge, since its tetrahedra aren't corrected for the bands' curvature.", "No lower state came from starting with parallel spins."], "on_the_method": {"known_error": "On compounds with a large volume per atom in our tests, it missed measured formation enthalpies by 0.06 eV per atom and volumes by 1.7% on average. Its competing phases and elements may have used any of our builds. Put on one zero, their energies agreed within 0.13 meV per atom in nine of ten, but about one magnetic run in fifty ended in another state."}}, "run_times": {"relaxation_and_ground_state": ["The learned potential PET-MAD, first guess at the structure, which DFT may not use (10 atoms): 14 s on 4 vCPUs (AMD EPYC).", "r²SCAN+rVV10 single point, 2 runs (10 atoms): 9 s (108 k-points, light settings) and 14 s (32 k-points, spin-polarised) on 4 vCPUs (AMD EPYC).", "r²SCAN+rVV10 single point, 3 runs (10 atoms): from 6 s (108 k-points, spin-polarised, light settings) to 8 s (320 k-points) on 16 vCPUs (AMD EPYC), summing to 22 s.", "r²SCAN+rVV10 relaxation (10 atoms, 160 k-points, 4 steps): 10 s on 16 vCPUs (AMD EPYC).", "r²SCAN+rVV10 single point with band energies (10 atoms, 160 k-points, bands at 112 k-points): 11 s on 16 vCPUs (AMD EPYC).", "r²SCAN+rVV10 single point with density of states (10 atoms, 81 k-points, 648-point k-mesh for the density of states): 12 s on 16 vCPUs (AMD EPYC).", "r²SCAN+rVV10+SOC single point with density of states (10 atoms, 81 k-points, 648-point k-mesh for the density of states): 26 s on 16 vCPUs (AMD EPYC).", "Together these used 24 vCPU-minutes."]}}